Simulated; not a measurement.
{"formula": "ScF3", "space_group": "Pm-3m", "property": "Seebeck coefficient against doping and temperature", "of": {"carriers": "electrons"}, "method": {"name": "Boltzmann equation at a constant relaxation time, on HSE06's bands with spin–orbit coupling, as our own script fitted them to its levels and r²SCAN's", "program": "The DFT code and BoltzTraP2 26.3.1"}, "notes": ["BoltzTraP2 interpolated the bands from 84 k-points that symmetry leaves distinct, and misses further points near the edges by about 2 meV.", "Each mass is that of one parabolic band with as many electrons and the same conductivity or Seebeck coefficient.", "While one sign of carrier conducts, the coefficient depends on how the relaxation time changes with energy, and not on its length. The second set of values has scattering in proportion to the density of states, which in doped crystals missed measurements by more, nearly always falling short, and sometimes had the wrong sign.", "Doping only moves the Fermi level in the static crystal's bands, which is crude at 10²¹ per cm³. Phonon drag and polarons are left out, and whether the crystal can be so doped or so heated isn't calculated.", "The remaining notes are on the crystal's structure and ground state.", "The gap of a halide in r²SCAN is typically 25 to 35% too narrow, by our tests."], "caution": "Some of these results are doubtful; see the notes after them.", "values": {"net_doping_per_cm3": [1e+18, 1e+19, 1e+20, 1e+21], "seebeck_coefficient_microvolt_per_K": {"300 K": [-740, -541, -344, -156], "600 K": [-810, -611, -413, -217], "900 K": [-846, -648, -449, -252]}, "seebeck_coefficient_with_scattering_by_density_of_states_microvolt_per_K": {"300 K": [-687, -489, -297, -136], "600 K": [-786, -588, -391, -201], "900 K": [-828, -630, -432, -236]}, "conductivity_over_relaxation_time_1e18_per_ohm_m_s": {"300 K": [0.016, 0.16, 1.6, 16], "600 K": [0.016, 0.16, 1.6, 16], "900 K": [0.015, 0.15, 1.5, 15]}, "fermi_level_above_the_conduction_band_bottom_eV": {"300 K": [-0.15, -0.09, -0.03, 0.05], "600 K": [-0.36, -0.24, -0.12, 0.01], "900 K": [-0.59, -0.41, -0.23, -0.04]}, "conductivity_mass_in_electron_masses": {"300 K": [1.7, 1.7, 1.7, 1.7], "600 K": [1.8, 1.8, 1.8, 1.8], "900 K": [1.8, 1.8, 1.8, 1.8]}, "seebeck_mass_in_electron_masses": {"300 K": [6.7, 6.7, 6.7, 6.4], "600 K": [5.8, 5.8, 5.8, 5.5], "900 K": [5.1, 5.1, 5.1, 4.9]}, "highest_power_factor_over_relaxation_time_1e10_W_per_m_K2_s": {"300 K": 40, "600 K": 75, "900 K": 97}, "doping_at_that_power_factor_per_cm3": {"300 K": 1e+21, "600 K": 1e+21, "900 K": 1e+21}, "seebeck_coefficient_at_that_power_factor_microvolt_per_K": {"300 K": -156, "600 K": -217, "900 K": -252}, "gap_of_these_bands_eV": 8.77}, "structure": {"cell": {"a": 4.03}, "sites": [["Sc", "1a", 0, 0, 0], ["F", "3d", 0.5, 0, 0]], "relaxed_in": "r²SCAN", "starting_structure": "a measured one from the Crystallography Open Database"}, "ground_state": {"method": "r²SCAN", "program": "dft", "energy_above_hull_meV_per_atom": 0, "magnetic_order": "none"}, "notes_on_the_results": {"notes": ["The bands are r²SCAN's, corrected by a fit to HSE06's own levels at 58 k-points. Near the edges the fit misses a point that is left out of it by about 2 meV, on average.", "The bands have a gap of 8.77 eV, against a gap of 6.99 eV in r²SCAN with spin–orbit coupling.", "Within 0.3 eV of their bottom, the conduction bands have minima at Γ (one valley, shared by 2 bands) and at Γ (one valley, 0.02 eV higher).", "The highest power factor is sought among the dopings of 10¹⁷ to 10²¹ per cm³ that give the coefficient the carriers' own sign, and leave the Fermi level within 0.5 eV of the gap. At 300, 600 and 900 K it is still rising at one of those limits."], "on_the_method": {"known_error": "In our only tests with gaps over 1 eV in r²SCAN, on three oxides and TiCoSb, whose gaps reach 2.2 eV, it fell short of all 14 measured coefficients, typically by a third."}}, "run_times": {"this_property": ["r²SCAN+SOC single point with band energies, 3 runs (4 atoms, 128 k-points): from 7 s (bands at 10 k-points) to 15 s (bands at 89 k-points) on 4 vCPUs (AMD EPYC), summing to 30 s.", "Gaussian-process model of a hybrid's correction to the bands, 3 runs: 1 to 2 s each on 4 vCPUs (AMD EPYC), summing to 5 s.", "HSE06+SOC single point with band energies, 2 runs (4 atoms, 5×5×5 k-mesh, light settings): 25 s (bands at 20 k-points) and 35 s (bands at 28 k-points) on 16 vCPUs (AMD EPYC).", "BoltzTraP2, band interpolation and Boltzmann transport (4 atoms, 9 bands, 84 irreducible k-points): 7 s on 4 vCPUs (AMD EPYC).", "BoltzTraP2, band interpolation and search for valleys (4 atoms, 9 bands, 84 irreducible k-points): 3 s on 4 vCPUs (AMD EPYC).", "Together these used 19 vCPU-minutes."]}}